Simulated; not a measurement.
{"formula": "AgMgCl4", "space_group": "P2_1/c", "property": "refractive index and optical absorption", "method": {"name": "r²SCAN+rVV10 by independent particles, moved to HSE06's gap, without excitons, local fields, phonons or spin–orbit coupling", "program": "dft", "known_error": "We have no test on magnets, and in our tests on 54 other crystals with direct gaps over 1.2 eV, it missed the refractive index measured below the gap by 3% on average."}, "notes": ["The onsets share the error of HSE06's gap. We have no test on such magnets, and in our tests on 44 magnetic insulators of 3d metals HSE06 missed the measured gap by 0.7 eV on average.", "The remaining notes are on the crystal's structure and ground state.", "Without a U, the gap in r²SCAN+rVV10 of a compound with moments on an open d shell can be several times too narrow.", "r²SCAN+rVV10 can choose the wrong magnetic order, or give one to a crystal that really has none."], "caution": "Some of these results are doubtful; see the notes after them.", "structure": {"cell": {"a": 6.329, "b": 3.728, "c": 13.366, "beta": 119.97}, "sites": [["Ag", "2a", 0, 0, 0], ["Mg", "2d", 0.5, 0, 0.5], ["Cl", "4e", 0.0546, 0.0674, 0.3741], ["Cl", "4e", 0.4569, 0.501, 0.6179]], "relaxed_in": "r²SCAN+rVV10", "starting_structure": "a calculated one from the Alexandria database"}, "values": {"refractive_index_at_long_wavelengths": 2.23, "electronic_permittivity": 4.97, "refractive_index_at_589_nm": 1.68, "refractive_index_at_589_nm_by_polarisation": {"at 22° from c": 1.51, "along b": 1.54, "at 52° from a": 2.03}, "birefringence_at_long_wavelengths": 0.302, "birefringence_at_589_nm": 0.522, "abbe_number": null, "onset_of_direct_absorption_at_1_per_μm_eV": 1.53, "onset_above_band_gap_eV": 0.07, "onset_of_direct_absorption_at_10_per_μm_eV": 1.56, "direct_absorption_at_589_nm_per_μm": 19, "efficiency_of_an_ideal_solar_cell_0.5_μm_thick_by_direct_absorption_percent": 29.2}, "ground_state": {"method": "r²SCAN+rVV10", "program": "dft", "energy_above_hull_meV_per_atom": 27, "magnetic_order": "antiferromagnetic"}, "notes_on_the_results": {"notes": ["Every transition is moved up by 0.95 eV, which makes the least direct gap 1.53 eV, as in HSE06. The band gap in HSE06 is 1.46 eV, and without phonons nothing is absorbed between the two.", "The transition across r²SCAN+rVV10's least direct gap is weak: its Kane energy 2|p|²/m is 0.04 eV, as a mean over polarisations. No transition at that point up to 3.0 eV higher has a mean Kane energy of 1 eV. But absorption is strong just above that gap, so the transition across the least direct gap doesn't describe the edge.", "The polarisations' onsets lie close together: their spread, from where one reaches 1 per μm to where all do, is 0.02 eV.", "Up to 9 eV, the mean ε₂, smoothed by 0.1 eV, has peaks of 5.4 at 1.8 eV and 3.2 at 3.0 eV.", "Light of 589 nm lies above the direct gap, so the index there is the real part of a complex one, which we haven't tested and which can change fast with the wavelength. The mean index rises by 0.3760 from 656 to 486 nm, for an Abbe number of 1.8, which doesn't count, since the crystal absorbs at or near those wavelengths.", "Sunlight (AM1.5G) offers 30.5 mA/cm² above the band gap of 1.46 eV, of which a film 500 nm thick on a mirror, with no reflection at its front, absorbs 27.4 by direct transitions. With only the radiative loss of a perfect absorber with that gap, a film's efficiency would be 29.2%. That is as uncertain as the absorption near the edge.", "The shift exceeds the gap that it corrects, so the strength of the absorption near the edge is uncertain. Where that absorption is strong, the index is uncertain too, even at long wavelengths. In a magnet one shift for all transitions is crude, and those within an ion's own shell, which colour many such crystals, are missing. Local fields would lower the index and the absorption most for light polarised perpendicular to its layers. In our tests on four layered semiconductors, that index less the one within the layers was 0.2 to 0.6 too high, so a large birefringence may be half the real one, and a small one many times too small or of the wrong sign."]}, "run_times": {"this_property": ["HSE06 single point with band energies (24 atoms, 18 k-points, bands at 10 k-points, spin-polarised): 67 s on 16 vCPUs (Intel Xeon).", "r²SCAN+rVV10 single point with independent-particle optics (24 atoms, 84 k-points, 42-point k-mesh for the optics, 216 bands, k·p interpolation between the k-points, spin-polarised): 39 s on 16 vCPUs (AMD EPYC).", "r²SCAN+rVV10 single point with independent-particle optics (24 atoms, 84 k-points, 1 k-point for the optics, 35 empty bands, spin-polarised): 43 s on 16 vCPUs (Intel Xeon).", "Together these used 40 vCPU-minutes."]}}